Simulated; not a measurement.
{"formula": "SrMg9Zn2", "space_group": "I4_1/amd", "property": "relaxed structure and formation energy", "method": {"name": "r²SCAN", "program": "dft", "known_error": "On alloys and other crystals with few anions or none in our tests, it missed measured formation enthalpies by 0.05 eV per atom and volumes by 1.5% on average. Its competing phases and elements may have used any of our builds. Put on one zero, their energies agreed within 0.13 meV per atom in nine of ten, but about one magnetic run in fifty ended in another state."}, "notes": ["A learned potential took the relaxation's first steps, and DFT finished it. No distortion of lower symmetry was looked for, except any that an order of spins or orbitals brings, so the crystal may be unstable against one.", "The hull is built from a list of measured and predicted phases of these elements, in the same method. Most of those were relaxed by a learned potential and then loosely by DFT, which in a few left the potential's cell as it was.", "The states at the Fermi level are averaged over about 0.1 eV.", "A label such as Mg1 counts that element's sites, in the structure's order.", "The formation energy is relative to fcc Sr (ferromagnetic in r²SCAN, unlike the real metal; the moments lower that metal by about 8 meV per Sr atom), hcp Mg and hcp Zn.", "Our list of phases has no other structure of this formula, so none was compared."], "values": {"formation_energy_eV_per_atom": -0.096, "energy_above_hull_meV_per_atom": 0, "cohesive_energy_eV_per_atom": 1.77, "band_gap_eV": 0.0, "states_at_fermi_level_per_eV_per_atom": 0.34, "unenhanced_sommerfeld_coefficient_mJ_per_K2_per_mol_of_atoms": 0.79, "density_g_per_cm3": 2.63, "volume_Å3_per_atom": 23.03, "magnetic_order": "none", "dimensions_of_bonding": 3, "is_polar": false, "nearest_neighbours_Å": {"Mg–Zn": 2.87, "Sr–Mg": 3.71}, "neighbours": {"Sr": "18 Mg (8 at 3.71, 2 at 3.83 and 8 at 3.94 Å)", "Mg1": "4 Zn at 3.15 Å, 8 Mg at 3.16 Å and 2 Sr at 3.83 Å", "Mg2": "2 Zn at 2.87 and 2.88 Å, 8 Mg at 2.97 to 3.18 Å and 2 Sr at 3.71 and 3.94 Å", "Zn": "10 Mg (4 at 2.87, 4 at 2.88 and 2 at 3.15 Å)"}, "lowest_mixture_of_other_formulas": [{"formula": "SrMg8Zn4", "space_group": "I4/mmm", "share_of_atoms": 0.542, "formation_energy_eV_per_atom": -0.117, "structure_is_from": "Alexandria"}, {"formula": "Sr2Mg17", "space_group": "P6_3/mmc", "share_of_atoms": 0.396, "formation_energy_eV_per_atom": -0.053, "structure_is_from": "the Materials Project"}, {"formula": "Mg", "share_of_atoms": 0.062}], "energy_above_that_mixture_meV_per_atom": -12}, "structure": {"origin_choice": 2, "cell": {"a": 12.021, "c": 7.65}, "sites": [["Sr", "4a", 0, 0.75, 0.125], ["Mg", "4b", 0, 0.25, 0.375], ["Mg", "32i", 0.1234, 0.0505, 0.1891], ["Zn", "8d", 0, 0, 0.5]], "relaxed_in": "r²SCAN", "before_relaxation": {"source": "a calculated one from the Alexandria database", "space_group": "I4_1/amd", "origin_choice": 2, "cell": {"a": 12.049, "c": 7.727}, "sites": [["Sr", "4a", 0, 0.75, 0.125], ["Mg", "4b", 0, 0.25, 0.375], ["Mg", "32i", 0.1235, 0.0497, 0.1876], ["Zn", "8d", 0, 0, 0.5]]}}, "notes_on_the_results": {"notes": ["The relaxed crystal is itself among the listed phases, one from Alexandria.", "No moments survive from a start with parallel spins."]}, "run_times": {"relaxation_and_ground_state": ["The learned potential PET-MAD, first guess at the structure, which DFT may not use (24 atoms): 15 s on 4 vCPUs (AMD EPYC).", "r²SCAN single point, 2 runs (24 atoms): 17 s (81 k-points, light settings) and 38 s (3×3×3 k-mesh, spin-polarised) on 4 vCPUs (Intel Xeon).", "r²SCAN single point, 2 runs (24 atoms): 10 s (160 k-points) and 10 s (81 k-points, spin-polarised, light settings) on 16 vCPUs (AMD EPYC).", "r²SCAN relaxation, 2 runs (24 atoms, 4 steps): 13 s (81 k-points) and 15 s (160 k-points) on 16 vCPUs (AMD EPYC).", "r²SCAN single point with band energies (24 atoms, 96 k-points, bands at 51 k-points): 19 s on 16 vCPUs (AMD EPYC).", "Together these used 23 vCPU-minutes."]}}